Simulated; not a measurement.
{"formula": "AuO", "space_group": "P2_1/c", "property": "relaxed structure and formation energy", "method": {"name": "r²SCAN", "program": "our DFT code", "known_error": "On oxides and halides in our tests, it missed measured formation enthalpies by 0.07 eV per atom and volumes by 1% on average. Its competing phases and elements may have used any of our builds. Put on one zero, their energies agreed within 0.13 meV per atom in nine of ten, but about one magnetic run in fifty ended in another state."}, "notes": ["A learned potential took the relaxation's first steps, and DFT finished it. No distortion of lower symmetry was looked for, except any that an order of spins or orbitals brings, so the crystal may be unstable against one.", "The values with spin–orbit coupling rest on a further run, with no atom moved. All the others leave it out. In our tests on six compounds, our DFT code and VASP differed by 0.01 eV per atom on average in the coupling's effect on the formation energy.", "The hull is built from a list of measured and predicted phases of these elements, in the same method. Most of those were relaxed by a learned potential and then loosely by DFT, which in a few left the potential's cell as it was.", "In our tests the cohesive energies of 22 transition metals missed by 0.4 eV per atom on average, and a compound carries its elements' errors in proportion.", "A label such as Au1 counts that element's sites, in the structure's order.", "The formation energy is relative to fcc Au and O₂ molecules."], "caution": "Some of these results are doubtful; see the notes after them.", "structure": {"cell": {"a": 5.898, "b": 3.783, "c": 5.64, "beta": 110.34}, "sites": [["Au", "2a", 0, 0, 0], ["Au", "2d", 0.5, 0, 0.5], ["O", "4e", 0.1942, 0.2269, 0.809]], "relaxed_in": "r²SCAN", "before_relaxation": {"source": "a calculated one from the Open Quantum Materials Database", "space_group": "P2_1/c", "cell": {"a": 5.931, "b": 3.744, "c": 5.686, "beta": 110.56}, "sites": [["Au", "2a", 0, 0, 0], ["Au", "2d", 0.5, 0, 0.5], ["O", "4e", 0.1991, 0.2099, 0.8051]]}}, "values": {"formation_energy_eV_per_atom": -0.108, "energy_above_hull_meV_per_atom": 11, "cohesive_energy_eV_per_atom": 3.24, "band_gap_eV": 0.3, "gap_is_direct": false, "least_direct_gap_eV": 0.67, "density_g_per_cm3": 11.99, "volume_Å3_per_atom": 14.75, "magnetic_order": "none", "formation_energy_with_spin_orbit_eV_per_atom": -0.119, "band_gap_with_spin_orbit_eV": 0.3, "least_direct_gap_with_spin_orbit_eV": 0.63, "dimensions_of_bonding": 3, "is_polar": false, "nearest_neighbours_Å": {"Au–O": 2.01}, "neighbours": {"Au1": "4 O (2 at 2.01 and 2 at 2.02 Å) [AuO₄ square]", "Au2": "2 O at 2.03 Å (180° apart) [2 more O at 3.04 Å]", "O": "3 Au (1 at 2.01, 1 at 2.02 and 1 at 2.03 Å)"}, "shortest_distances_of_other_pairs_Å": {"Au–Au": 3.3}, "lowest_mixture_of_other_formulas": [{"formula": "Au2O3", "space_group": "Fdd2", "share_of_atoms": 0.833, "formation_energy_eV_per_atom": -0.144, "structure_is_from": "the Materials Project"}, {"formula": "Au", "share_of_atoms": 0.167}], "energy_above_that_mixture_meV_per_atom": 11}, "notes_on_the_results": {"notes": ["With a gap as narrow as this crystal's, r²SCAN can put the wrong valley lowest, as it does in Ge.", "Through its 4 O, Au1 shares corners with 8 Au (Au–O–Au 109 to 120°). Through its 2 O, Au2 shares corners with 4 Au (Au–O–Au 109 to 120°).", "Another structure of this formula, one from OQMD in space group C2/c, lies 7 meV per atom below the crystal. That structure has a formation energy of −0.116 eV per atom and 16.0 Å³ per atom, and is listed with 8 atoms in its primitive cell. On its own mesh of k-points, that structure's gap is zero in r²SCAN.", "The relaxed crystal is itself among the listed phases, one built by analogy with a form of AgO.", "No moments survive from a start with parallel spins.", "The band gap is indirect, from Γ to a point near k = (0.22, 0.1, −0.32). The least direct gap lies at a point near k = (0.25, 0.02, −0.15). Here k is in the reciprocal axes of the conventional cell.", "In r²SCAN, a gap as narrow as this crystal's is often half the real one, or less."]}, "run_times": {"relaxation_and_ground_state": ["The learned potential PET-MAD, first guess at the structure, which DFT may not use (8 atoms): 10 s on 4 vCPUs (Intel Xeon).", "Our DFT code, r²SCAN single point, 6 runs (8 atoms): from 6 s (96 k-points, light settings) to 16 s (384 k-points) on 4 vCPUs (AMD EPYC), summing to 61 s.", "Our DFT code, r²SCAN relaxation (8 atoms, 150 k-points, 6 steps): 17 s on 4 vCPUs (AMD EPYC).", "Our DFT code, r²SCAN single point with band energies (8 atoms, 200 k-points, bands at 293 k-points): 6 s on 16 vCPUs (AMD EPYC).", "Our DFT code, r²SCAN single point with band energies, 2 runs (8 atoms, 200 k-points): 9 s (bands at 15 k-points) and 10 s (bands at 35 k-points) on 4 vCPUs (AMD EPYC).", "Our DFT code, r²SCAN+SOC single point with band energies (8 atoms, 96 k-points, bands at 16 k-points): 8 s on 16 vCPUs (AMD EPYC).", "Together these used 11 vCPU-minutes."]}}